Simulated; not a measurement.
{"formula": "Eu3Ga2As4", "space_group": "C2/c", "property": "band gap", "method": {"name": "HSE06, without phonons or spin–orbit coupling", "program": "our DFT code", "known_error": "In our tests on three rock-salt chalcogenides of divalent europium, HSE06's gap was 1 to 1.5 eV narrower than the measured one, and we have no test on its other compounds."}, "notes": ["The least direct gap is taken within one spin.", "With divalent europium this gap depends on the code: VASP's is usually about 0.3 eV narrower than our DFT code's.", "HSE06's band edges were sought on its k-mesh, at points where the ground state's bands lie at or near their edges, and where its own levels pointed to a narrower gap. So a place that symmetry doesn't fix is usually taken from those bands, and is only rough.", "HSE06 with spin–orbit coupling isn't set up here for magnets.", "Coordinates of k are in the reciprocal axes of the conventional cell.", "The remaining notes are on the crystal's structure and ground state.", "r²SCAN can make the volume of a compound of divalent Eu 5% too small."], "caution": "The crystal's structure or ground state is in some doubt; see the notes after the results.", "values": {"band_gap_eV": 0.55, "gap_type": "indirect", "valence_top_at": "Γ", "conduction_bottom_at": "near k = (0.39, 0, −0.02)", "least_direct_gap_eV": 0.64, "least_direct_gap_at": "near k = (0.15, 0, −0.02)", "band_gap_with_spin_orbit_eV": null}, "structure": {"cell": {"a": 13.216, "b": 10.342, "c": 6.653, "beta": 91.5}, "sites": [["Eu", "4e", 0, 0.101, 0.25], ["Eu", "8f", 0.1215, 0.3748, 0.9745], ["Ga", "8f", 0.2037, 0.1212, 0.5868], ["As", "8f", 0.1134, 0.3269, 0.4773], ["As", "8f", 0.1538, 0.0887, 0.9359]], "relaxed_in": "r²SCAN+rVV10", "starting_structure": "a calculated one from the Materials Project"}, "ground_state": {"method": "r²SCAN+rVV10", "program": "our DFT code", "energy_above_hull_meV_per_atom": 31, "band_gap_eV": 0.0, "magnetic_order": "ferromagnetic"}, "notes_on_the_results": {"notes": ["At their nearest, the two edges' k-points lie 0.19 Å⁻¹ apart.", "Both edges belong to the majority spin.", "The structure was relaxed as a metal's, since r²SCAN+rVV10 leaves it no gap.", "The remaining notes are on the crystal's structure and ground state.", "r²SCAN puts europium's filled 4f states too high, which often closes a gap, and then makes its magnetic order unreliable. In that functional the crystal's electrons nearly fill whole bands, so the real one may well be a semiconductor.", "r²SCAN+rVV10 can choose the wrong magnetic order in a metal."]}, "run_times": {"this_property": ["Our DFT code, HSE06 single point with band energies, 6 runs (18 atoms, 36 k-points, spin-polarised): from 88 s (bands at 5 k-points) to 2.2 min (bands at 15 k-points) on 32 vCPUs (AMD EPYC), summing to 11 min.", "Our DFT code, PBEsol+U single point, 2 runs (18 atoms, 9 k-points, spin-polarised): 15 s each on 4 vCPUs (AMD EPYC).", "Our DFT code, PBEsol+U search for the lowest filling of the orbitals (18 atoms, 9 k-points, spin-polarised, light settings): 88 s on 4 vCPUs (AMD EPYC).", "Together these used 6.1 vCPU-hours."]}}